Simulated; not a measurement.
{"material": "amorphous SiO₂/largely crystalline HfO₂ with an oxide layer of 75% Pm and 25% W", "family": "dipole layers between amorphous silica and largely crystalline hafnia", "design": {"dopant": "W", "codopant": "Pm", "share": 75}, "added_cations_1e14_per_cm2": {"Pm": 5.44, "W": 1.81}, "method": "Learned potentials made this structure. NEP89 quenched the two films, and PET-MAD relaxed them, and then, with every mass set to 25 u, melted the middle of the stack at 5000 K, held it at 3200 K for 4.5 ps, cooled it to 1400 K in 9 ps and then to 100 K, and relaxed it. r²SCAN in our DFT code at 500 eV (PAW, Γ point, dipole correction) then relaxed it for up to 12 steps, towards 0.12 eV/Å. Atoms tagged 0 stayed where the potentials put them, and those tagged 2 moved as one body. The undoped stacks' and crystalline oxides' values were calculated beforehand in our DFT code, with the same PAW files. A threshold shift is the vacuum step of a blank, which is the same stack with a layer of HfO₂, less this stack's. The learned potential is poor for open 4f shells, so it melted La in place of Pm, and only the DFT relaxation tells the two apart. There Pm is trivalent, with its 4f electrons held in the core, so their levels are left out of the gap.", "check_against_measurements": "This method missed its check: for six elements, differences between mean shifts were 0.32 V off, where 0.25 was allowed and predicting no change gives 0.44. That supports a large change's direction, and not its size. The other quantities are unchecked. No measured shift was compared for Pm. No measured shift was compared for W.", "limits": "There is no silicon channel, gate metal or fixed charge, and the layer was put at the interface by hand. The potentials have no explicit long-range electrostatics. PET-MAD's energies favour large dipoles more than r²SCAN's do, so it probably exaggerates differences between layers. The slab's free faces can set its gap. The melt's height is fixed by an assumed volume for each oxide, which the added thickness mostly repeats.", "note": "This is one small glass. Its step scatters from glass to glass by 0.6 to 1.2 V, depending on the layer, so only the mean of many is a prediction. A state's shares are as our DFT code divides it among the atoms, and another division would give other shares.", "caution": "Some of these results are doubtful; see the notes after them.", "zero_of_the_shifts": "The blank only adds HfO₂ to HfO₂, which should shift nothing, yet its vacuum step lies 0.26 ± 0.05 V from that of the stack with no layer, for an unknown cause. So the zero of these shifts is unsure by about that much, and those from the blank were mostly more negative than the measured ones.", "threshold_shift_of_all_cells_V": {"mean": -0.418, "standard_error": 0.075, "cells": 128, "mean_from_the_stack_with_no_layer": -0.153}, "r2SCAN": {"vacuum_step_hafnia_less_silica_eV": -1.915, "slab_gap_eV": 2.512, "highest_filled_state_shares": {"O": 0.95, "Si": 0.03, "Hf": 0.0, "Pm": 0.01, "W": 0.0}, "lowest_empty_state_shares": {"O": 0.4, "Si": 0.02, "Hf": 0.01, "Pm": 0.03, "W": 0.56}, "threshold_shift_V": 0.238, "largest_force_left_eV_per_angstrom": 0.075, "dopants": {"Pm": {"effective_coordination_number": 5.2, "oxygen_bond_angstrom": 2.354, "share_of_its_oxygens_on_Si": 0.53, "share_of_its_oxygens_on_Hf": 0.4}, "W": {"effective_coordination_number": 4.41, "oxygen_bond_angstrom": 1.814, "share_of_its_oxygens_on_Si": 0.22, "share_of_its_oxygens_on_Hf": 0.33}}, "Si_O_Si_bridges": 40, "oxygens_on_one_Si": 17, "O_O_bonds": 0}, "structure_from_the_learned_potentials": {"cell_angstrom": [10.5, 10.5, 29.0], "elements": "O O O O Si O O Si Si Si O O Si O O O O Si Si O O O O O Si Si O Si O O O O O Si Si Si O Si Si Si Si O O O O O O Si O O O O O O O O O O Si Si Si O O Si O O Si O O O Si O O O Hf O O Hf O O O Hf O O Hf O Hf Hf O O O O Hf Hf Hf O O O Hf Hf O O O O O O O Hf Hf Hf Hf O O Hf Hf O O O O Hf O O Hf Hf O Hf O Hf O O O Hf O O O O O O Hf O O O O O Pm Pm O W O Pm O O O O Pm O Pm O O W O O O O Pm O O", "tags": "01001011111001110110111010011010100000000111001001101010000100000110111021211212122221222112111221122222221111111222111112112112121212122222121111111111111111111111111", "positions_angstrom": [[6.782, 2.084, 7.256], [1.177, 7.981, 12.042], [2.41, 1.189, 8.054], [6.141, 0.869, 5.017], [4.083, 8.008, 16.675], [6.708, 7.78, 6.285], [3.834, 9.157, 17.919], [6.762, 7.595, 15.188], [9.874, 4.941, 9.499], [5.594, 6.951, 10.656], [0.425, 5.789, 10.469], [4.824, 8.987, 5.138], [7.979, 6.825, 6.703], [3.269, 2.622, 14.529], [4.768, 6.238, 9.442], [8.42, 5.768, 9.796], [10.348, 5.186, 7.938], [2.39, 0.524, 9.523], [8.313, 7.381, 9.603], [9.706, 1.882, 7.659], [3.695, 1.084, 10.397], [5.755, 6.686, 20.095], [9.487, 7.992, 10.599], [5.014, 4.557, 7.454], [3.993, 2.617, 11.032], [10.426, 5.354, 6.323], [1.465, 5.712, 5.871], [9.589, 6.877, 14.31], [2.182, 9.431, 9.103], [2.702, 5.34, 8.149], [9.401, 3.568, 10.131], [10.083, 3.88, 5.767], [6.948, 3.641, 13.715], [9.359, 0.531, 8.493], [7.016, 2.098, 5.644], [4.957, 0.007, 5.745], [5.346, 5.989, 5.195], [6.513, 0.741, 8.113], [1.21, 9.049, 7.777], [5.143, 7.518, 5.805], [9.977, 2.309, 6.113], [6.86, 7.892, 10.077], [7.46, 9.042, 15.492], [7.798, 0.268, 13.457], [9.336, 6.486, 5.828], [7.905, 10.429, 8.132], [4.734, 8.157, 11.331], [2.366, 6.455, 7.022], [0.948, 1.643, 5.778], [6.162, 5.724, 11.52], [6.207, 1.068, 9.639], [7.331, 5.355, 6.892], [1.254, 0.976, 10.522], [8.602, 1.874, 5.304], [4.125, 3.65, 9.776], [1.222, 7.476, 7.567], [6.362, 3.542, 5.243], [3.753, 7.246, 6.668], [2.174, 0.802, 6.458], [1.99, 5.882, 15.335], [5.979, 4.816, 6.173], [10.334, 9.829, 8.052], [5.356, 10.391, 7.342], [4.13, 4.898, 8.77], [1.809, 9.721, 6.429], [10.358, 0.519, 14.054], [2.411, 3.607, 13.548], [3.577, 0.885, 5.637], [9.192, 0.643, 10.1], [2.645, 5.251, 13.948], [0.051, 6.988, 11.495], [8.545, 7.534, 8.023], [7.564, 5.418, 22.157], [9.703, 8.524, 14.223], [2.313, 6.538, 22.453], [5.841, 7.578, 13.903], [0.555, 1.531, 18.244], [9.315, 1.286, 22.455], [9.36, 1.467, 20.292], [7.562, 7.945, 21.965], [0.52, 6.688, 18.43], [4.063, 3.954, 23.553], [4.054, 2.697, 21.97], [5.813, 7.91, 23.916], [2.312, 1.289, 22.455], [0.302, 4.196, 18.232], [5.815, 6.536, 22.448], [4.062, 9.203, 23.551], [2.316, 5.104, 23.983], [7.358, 4.37, 18.74], [8.486, 3.018, 15.886], [0.56, 7.944, 21.967], [7.561, 8.173, 19.787], [0.516, 2.859, 19.828], [3.941, 2.742, 19.827], [5.816, 5.102, 23.977], [0.561, 2.695, 21.972], [7.788, 1.581, 18.298], [2.226, 0.221, 18.404], [5.814, 1.286, 22.453], [9.314, 2.659, 23.925], [2.31, 7.911, 23.923], [5.813, 10.35, 23.98], [2.314, 10.352, 23.981], [4.062, 0.172, 22.161], [7.562, 2.694, 21.969], [4.485, 4.361, 18.802], [9.256, 5.458, 18.846], [7.68, 2.76, 19.877], [2.154, 5.43, 18.543], [4.049, 8.098, 19.817], [5.78, 1.641, 15.646], [3.898, 1.464, 18.29], [0.563, 9.2, 23.552], [7.564, 9.199, 23.55], [9.314, 10.349, 23.982], [2.228, 1.477, 20.254], [0.541, 9.489, 18.213], [2.22, 3.994, 19.935], [9.344, 0.155, 18.585], [9.3, 6.768, 20.354], [7.564, 0.17, 22.163], [3.895, 0.775, 15.036], [5.878, 5.692, 18.18], [9.312, 7.908, 23.919], [0.601, 8.181, 19.828], [0.414, 6.329, 15.097], [7.565, 3.952, 23.55], [5.814, 1.895, 20.243], [9.312, 5.102, 23.979], [2.18, 4.882, 16.559], [0.564, 3.951, 23.556], [2.373, 9.303, 19.966], [5.812, 2.662, 23.921], [5.75, 9.248, 19.876], [0.564, 0.168, 22.162], [0.565, 5.416, 22.163], [2.312, 2.661, 23.927], [9.315, 6.535, 22.45], [4.055, 7.946, 21.967], [2.292, 0.619, 16.262], [4.062, 5.42, 22.162], [4.351, 9.271, 15.583], [9.351, 9.27, 20.124], [10.435, 10.26, 11.681], [5.918, 0.225, 17.968], [2.908, 7.246, 15.657], [8.882, 10.138, 14.74], [9.2, 0.413, 16.349], [0.505, 2.255, 15.83], [2.379, 6.742, 20.255], [5.402, 2.396, 11.78], [7.772, 9.441, 18.22], [3.88, 6.801, 18.014], [7.323, 3.849, 11.228], [5.7, 7.287, 16.513], [3.648, 8.095, 13.34], [3.976, 10.447, 13.239], [0.872, 3.344, 13.901], [6.812, 3.198, 15.395], [8.137, 6.61, 15.04], [9.642, 6.374, 12.756], [7.72, 6.771, 18.283], [2.88, 3.285, 12.018], [5.801, 10.498, 11.519], [6.093, 4.542, 16.324], [9.337, 4.019, 20.27]]}, "structure_after_r2SCAN": {"cell_angstrom": [10.5, 10.5, 29.0], "elements": "O O O O Si O O Si Si Si O O Si O O O O Si Si O O O O O Si Si O Si O O O O O Si Si Si O Si Si Si Si O O O O O O Si O O O O O O O O O O Si Si Si O O Si O O Si O O O Si O O O Hf O O Hf O O O Hf O O Hf O Hf Hf O O O O Hf Hf Hf O O O Hf Hf O O O O O O O Hf Hf Hf Hf O O Hf Hf O O O O Hf O O Hf Hf O Hf O Hf O O O Hf O O O O O O Hf O O O O O Pm Pm O W O Pm O O O O Pm O Pm O O W O O O O Pm O O", "tags": "01001011111001110110111010011010100000000111001001101010000100000110111021211212122221222112111221122222221111111222111112112112121212122222121111111111111111111111111", "positions_angstrom": [[6.782, 2.084, 7.256], [1.198, 7.724, 12.031], [2.41, 1.189, 8.054], [6.141, 0.869, 5.017], [3.847, 7.598, 16.28], [6.708, 7.78, 6.285], [3.488, 8.669, 17.529], [6.454, 7.128, 14.851], [9.832, 4.813, 9.451], [5.638, 6.864, 10.636], [0.455, 5.579, 10.404], [4.824, 8.987, 5.138], [7.979, 6.825, 6.703], [3.157, 2.388, 14.294], [4.752, 6.254, 9.408], [8.423, 5.685, 9.746], [10.348, 5.186, 7.938], [2.382, 0.482, 9.499], [8.343, 7.291, 9.588], [9.706, 1.882, 7.659], [3.739, 1.015, 10.26], [5.465, 6.079, 19.637], [9.575, 7.86, 10.546], [5.014, 4.557, 7.454], [3.96, 2.533, 10.943], [10.426, 5.354, 6.323], [1.465, 5.712, 5.871], [9.346, 6.571, 14.062], [2.183, 9.39, 9.096], [2.702, 5.34, 8.149], [9.28, 3.433, 9.995], [10.083, 3.88, 5.767], [7.086, 3.204, 13.41], [9.359, 0.531, 8.493], [7.016, 2.098, 5.644], [4.957, 0.007, 5.745], [5.346, 5.989, 5.195], [6.513, 0.741, 8.113], [1.21, 9.049, 7.777], [5.143, 7.518, 5.805], [9.977, 2.309, 6.113], [6.917, 7.821, 10.114], [7.092, 8.636, 15.009], [7.345, -0.065, 13.065], [9.336, 6.486, 5.828], [7.905, 10.429, 8.132], [4.773, 8.093, 11.282], [2.366, 6.455, 7.022], [0.948, 1.643, 5.778], [6.194, 5.563, 11.381], [6.255, 1.128, 9.637], [7.331, 5.355, 6.892], [1.313, 0.873, 10.582], [8.602, 1.874, 5.304], [4.183, 3.63, 9.752], [1.222, 7.476, 7.567], [6.362, 3.542, 5.243], [3.753, 7.246, 6.668], [2.174, 0.802, 6.458], [1.718, 5.6, 14.984], [5.979, 4.816, 6.173], [10.334, 9.829, 8.052], [5.356, 10.391, 7.342], [4.13, 4.898, 8.77], [1.809, 9.721, 6.429], [9.922, 0.224, 13.634], [2.198, 3.307, 13.33], [3.577, 0.885, 5.637], [9.226, 0.568, 10.098], [2.303, 4.97, 13.598], [0.066, 6.764, 11.418], [8.545, 7.534, 8.023], [7.251, 4.745, 21.642], [9.412, 8.213, 13.901], [1.999, 5.864, 21.939], [5.426, 6.95, 13.681], [0.212, 0.911, 17.755], [9.001, 0.612, 21.94], [9.054, 0.821, 19.802], [7.249, 7.271, 21.45], [0.217, 6.043, 17.987], [3.749, 3.28, 23.039], [3.741, 2.024, 21.456], [5.5, 7.237, 23.402], [1.999, 0.615, 21.94], [0.075, 3.554, 17.712], [5.502, 5.863, 21.934], [3.749, 8.529, 23.037], [2.002, 4.43, 23.468], [6.94, 3.757, 18.325], [8.299, 2.713, 15.785], [0.246, 7.27, 21.452], [7.259, 7.526, 19.273], [0.211, 2.228, 19.318], [3.631, 2.126, 19.288], [5.503, 4.428, 23.462], [0.248, 2.021, 21.458], [7.444, 0.934, 17.848], [1.894, -0.368, 17.895], [5.501, 0.613, 21.938], [9.0, 1.985, 23.41], [1.997, 7.237, 23.408], [5.5, 9.677, 23.465], [2.001, 9.679, 23.466], [3.749, -0.502, 21.646], [7.249, 2.021, 21.454], [4.07, 3.816, 18.291], [8.968, 4.817, 18.305], [7.355, 2.136, 19.378], [1.916, 4.808, 18.12], [3.712, 7.531, 19.356], [5.666, 1.271, 15.328], [3.603, 0.91, 17.688], [0.25, 8.526, 23.037], [7.25, 8.525, 23.035], [9.001, 9.676, 23.467], [1.956, 0.832, 19.71], [0.231, 8.874, 17.712], [1.912, 3.339, 19.503], [9.016, -0.478, 18.104], [8.968, 6.101, 19.842], [7.251, -0.504, 21.648], [3.66, 0.534, 14.801], [5.54, 5.145, 17.727], [8.999, 7.234, 23.405], [0.283, 7.552, 19.327], [0.141, 6.068, 14.904], [7.252, 3.279, 23.035], [5.479, 1.232, 19.709], [8.999, 4.428, 23.464], [1.964, 4.543, 16.141], [0.251, 3.277, 23.041], [2.018, 8.692, 19.514], [5.499, 1.988, 23.406], [5.445, 8.632, 19.366], [0.251, -0.506, 21.647], [0.252, 4.743, 21.648], [1.999, 1.988, 23.412], [9.002, 5.862, 21.935], [3.741, 7.273, 21.452], [1.915, 0.188, 15.766], [3.749, 4.747, 21.647], [4.196, 8.952, 15.294], [9.035, 8.621, 19.633], [10.466, 10.017, 11.489], [5.611, -0.378, 17.579], [2.658, 6.96, 15.257], [8.46, 9.767, 14.311], [8.835, -0.011, 15.918], [0.1, 1.732, 15.453], [2.082, 6.119, 19.781], [5.304, 2.281, 11.772], [7.46, 8.808, 17.716], [3.601, 6.308, 17.584], [7.202, 3.63, 11.015], [5.458, 6.915, 16.234], [3.468, 7.947, 13.103], [3.774, 10.244, 13.011], [0.692, 2.904, 13.677], [6.695, 2.815, 15.068], [7.882, 6.236, 14.72], [9.551, 6.08, 12.535], [7.439, 6.127, 17.776], [2.72, 3.085, 11.807], [5.624, 10.412, 11.402], [5.848, 4.19, 15.827], [9.034, 3.373, 19.708]]}, "notes_on_the_results": {"known_limit": "Where our DFT code holds a lanthanide's 4f shell in the core, it uses pslibrary's PAW files with an added f projector. That projector was set by agreement with VASP, so a repeat in VASP isn't wholly independent. "}, "run_times": ["melt and quench of 2 cells with the learned potential PET-MAD, 64 runs (167 atoms): 3,200 to 5,192 s each on 4 vCPUs (AMD EPYC, Intel Xeon).", "r²SCAN relaxation in our DFT code, 128 runs (167 atoms): 168 to 844 s each on 16 vCPUs (AMD EPYC, Intel Xeon).", "HSE06 single point in our DFT code, 4 runs (167 atoms): 476 to 1,114 s each on 16 vCPUs (AMD EPYC, Intel Xeon)."]}